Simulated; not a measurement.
{"formula": "TaNiRuZn", "space_group": "I-4m2", "property": "Mössbauer parameters", "of": {"nucleus": "99Ru"}, "method": {"name": "r²SCAN", "program": "dft", "known_error": "In our tests its isomer shifts missed 11 measured ones by 0.06 mm/s on average, of a range of 1.9."}, "notes": ["The parameters are for atoms at rest. Velocities are for the γ ray of 89.4 keV. The coupling is eQVzz, for the excited level's tabulated quadrupole moment Q of +231 mb (Stone, IAEA, INDC(NDS)-0833, 2021).", "The isomer shift is against Ru metal, from the density at the nucleus by a straight line that is fitted to the measured shifts of 11 sites. Four of those are complex ions, which we calculated in salts of our own choice. We haven't compared this nucleus's calculated couplings with measured ones.", "Spin–orbit coupling is left out, which can move the gradients at and beside Ta. In our tests it moved some heavy elements' by next to nothing, and Bi's in Bi₂Se₃ by over half."], "structure": {"cell": {"a": 4.021, "c": 6.802}, "sites": [["Ta", "2a", 0, 0, 0], ["Ni", "2c", 0, 0.5, 0.25], ["Ru", "2d", 0, 0.5, 0.75], ["Zn", "2b", 0, 0, 0.5]], "relaxed_in": "r²SCAN", "starting_structure": "a calculated one from the Alexandria database"}, "values": {"sites": {"Ru": {"isomer_shift_mm_per_s": -0.11, "quadrupole_coupling_mm_per_s": 0.12, "Vzz_1e21_V_per_m2": 1.57, "asymmetry": 0, "Vzz_axis": "along c"}}}, "ground_state": {"method": "r²SCAN", "program": "dft", "energy_above_hull_meV_per_atom": 56, "magnetic_order": "none"}, "notes_on_the_results": {"notes": ["By Löwdin's projections, Ru's d orbitals hold 7.60 electrons, and dxy + dx²−y² − (dxz + dyz)/2 − dz² is 0.00, with z along the axis of Vzz. These counts move charge from anions to cations, so they compare only between sites with like neighbours, and to about 0.03 electron. A positive imbalance makes Vzz more positive, but uneven p orbitals, which aren't counted, often outweigh it."]}, "run_times": {"this_property": ["r²SCAN single point with electric field gradients (4 atoms, 19,200 k-points): 51 s on 16 vCPUs (Intel Xeon).", "r²SCAN single point with electric field gradients (4 atoms, 20×20×20 k-mesh): 86 s on 4 vCPUs (Intel Xeon).", "r²SCAN single point (4 atoms, 3,888 k-points): 73 s on 4 vCPUs (Intel Xeon).", "Together these used 24 vCPU-minutes."]}}